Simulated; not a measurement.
{"formula": "MgZn2WO6", "space_group": "R3", "property": "electric field gradients and quadrupole couplings", "method": {"name": "r²SCAN", "program": "dft", "known_error": "In our tests on 74 crystals, 83 quadrupole couplings of various elements lay typically 10% from the measured ones, and within 25% four times in five, though small ones can be far off."}, "notes": ["The gradients are for atoms at rest. Vzz is the tensor's principal value of largest size. A coupling is the size of eQVzz/h, for the isotope's tabulated quadrupole moment Q (Stone, IAEA, INDC(NDS)-0833, 2021). A site's number counts its element's sites in the structure's order.", "Spin–orbit coupling is left out, which can move the gradients at and beside W. In our tests it moved some heavy elements' by next to nothing, and Bi's in Bi₂Se₃ by over half.", "We haven't compared a gradient at W with measurement, so the known error doesn't cover it.", "The remaining notes are on the crystal's structure and ground state.", "In a wide-gap oxide of Ti, V, Nb, Ta, Mo or W, the gap in r²SCAN is typically 0 to 15% below the measured edge of absorption, by our tests."], "caution": "Some of these results are doubtful; see the notes after them.", "structure": {"cell": {"a": 5.166, "c": 13.817}, "sites": [["Mg", "3a", 0, 0, 0], ["Zn", "3a", 0, 0, 0.2451], ["Zn", "3a", 0, 0, 0.709], ["W", "3a", 0, 0, 0.4974], ["O", "9b", 0.0178, 0.7167, 0.5931], ["O", "9b", 0.0376, 0.3449, 0.0958]], "relaxed_in": "r²SCAN", "starting_structure": "a calculated one from the Alexandria database"}, "values": {"sites": {"Mg": {"Vzz_1e21_V_per_m2": 0.27, "asymmetry": 0.0, "isotope": "25Mg", "quadrupole_coupling_size_MHz": 1.28, "highest_NQR_line_MHz": 0.384}, "Zn1": {"Vzz_1e21_V_per_m2": 15.2, "asymmetry": 0.0, "Vzz_axis": "along c", "isotope": "67Zn", "quadrupole_coupling_size_MHz": 44.8, "highest_NQR_line_MHz": 13.4}, "Zn2": {"Vzz_1e21_V_per_m2": 2.32, "asymmetry": 0.0, "Vzz_axis": "along c", "isotope": "67Zn", "quadrupole_coupling_size_MHz": 6.86, "highest_NQR_line_MHz": 2.06}, "W": {"Vzz_1e21_V_per_m2": 0.54, "asymmetry": 0.0}, "O1": {"Vzz_1e21_V_per_m2": -3.13, "asymmetry": 0.98, "isotope": "17O", "quadrupole_coupling_size_MHz": 1.94, "highest_NQR_line_MHz": 0.514}, "O2": {"Vzz_1e21_V_per_m2": 2.83, "asymmetry": 0.64, "isotope": "17O", "quadrupole_coupling_size_MHz": 1.75, "highest_NQR_line_MHz": 0.492}}}, "ground_state": {"method": "r²SCAN", "program": "dft", "energy_above_hull_meV_per_atom": 65, "magnetic_order": "none"}, "notes_on_the_results": {"notes": ["Where the asymmetry is near 1, Vzz's sign and axis say little."]}, "run_times": {"this_property": ["r²SCAN single point with electric field gradients (10 atoms, 7×7×7 k-mesh): 16 s on 4 vCPUs (AMD EPYC)."]}}